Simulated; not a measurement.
{"formula": "As2S3", "space_group": "P2_1/c", "property": "relaxed structure and ground state", "method": {"name": "r²SCANh", "program": "dft", "in_general": "The crystal is relaxed with density functional theory in a plane-wave PAW code, using r²SCANh, a hybrid of r²SCAN with a tenth of exact exchange, with spin. DFT starts from a learned potential's guess (PET-MAD or PET-OMat) where that lies near the starting structure, and from the starting structure too where the guess goes far. A few collinear magnetic orders are tried wherever a moment survives, and the relaxation keeps the starting symmetry unless such an order lowers it. All this is at 0 K, for perfectly ordered crystals, without zero-point energy, spin–orbit coupling, a Hubbard U or long-range dispersion forces. Here r²SCAN relaxes each crystal first and searches its magnetic orders. r²SCANh then relaxes it again on a coarser k-mesh, and its energy is corrected to the usual mesh by the change that r²SCAN shows between the two. That leaves an error of about 2 meV per atom in an insulator, and up to 20 in a metal. Where both functionals give a crystal no moments and a gap of over 0.15 eV, and r²SCAN shows that the coarser mesh displaces its structure, that is corrected in the same way."}, "structure": {"cell": {"a": 4.507, "b": 10.114, "c": 12.161, "beta": 111.32}, "sites": [["As", "4e", 0.0854, 0.3092, 0.2321], ["As", "4e", 0.3701, 0.1797, 0.0175], ["S", "4e", 0.046, 0.7155, 0.1217], ["S", "4e", 0.1664, 0.115, 0.1545], ["S", "4e", 0.3902, 0.6303, 0.9019]], "relaxed_in": "r²SCANh", "starting_structure": "a measured one from the Crystallography Open Database", "before_relaxation": {"space_group": "P2_1/c", "cell": {"a": 4.256, "b": 9.577, "c": 12.191, "beta": 109.75}, "sites": [["As", "4e", 0.098, 0.3083, 0.2353], ["As", "4e", 0.374, 0.1788, 0.0132], ["S", "4e", 0.0634, 0.7065, 0.1223], ["S", "4e", 0.1627, 0.1028, 0.1526], ["S", "4e", 0.3934, 0.6213, 0.9015]]}}, "values": {"volume_Å3_per_atom": 25.82, "density_g_per_cm3": 3.16, "formation_energy_eV_per_atom": -0.168, "band_gap_eV": 2.97, "least_direct_gap_eV": 3.13, "magnetic_order": "none"}, "measured": ["Measured at an unlisted temperature: a = 4.256 Å, b = 9.577 Å, c = 12.191 Å and β = 109.75° (Mullen and Nowacki, Zeitschrift für Kristallographie 136, 48, 1972; COD 9008211). The relaxed volume is 10.4% larger. In the measured cell, the relaxed fractional coordinates put every atom within 0.12 Å of its measured place."], "notes_on_the_results": {"notes": ["Relaxed As₂S₃: space group P2_1/c, 20 atoms in the primitive cell, 25.82 Å³ per atom, 3.16 g/cm³", "Neighbours: As1 has 3 S (1 at 2.25, 1 at 2.27 and 1 at 2.28 Å) [AsS₃ trigonal pyramid]. As2 has 3 S (1 at 2.25, 1 at 2.27 and 1 at 2.28 Å) [AsS₃ trigonal pyramid]. S1 has 2 As at 2.28 Å (91° apart). S2 has 2 As at 2.27 Å (103° apart). S3 has 2 As at 2.25 Å (105° apart).", "The strongest bonds, judged by their lengths, form layers, and the shortest contact between those is S–S at 3.45 Å.", "DFT ends in this structure both from the starting structure and from a learned potential's guess.", "Formation energy: −0.168 eV per atom, from grey As (space group R-3m) and orthorhombic S₈ (space group Fddd).", "Magnetism: no moments.", "r²SCAN had relaxed the crystal to 25.71 Å³ per atom.", "Band gap (r²SCANh): 2.97 eV, indirect, from a point near k = (0.43, 0, 0.03) to a point near k = (0.06, 0.26, −0.27). The least direct gap is 3.13 eV, at a point near k = (0, 0, 0.17). On this structure r²SCAN's gap is 2.37 eV, and its least direct gap is 2.55 eV. Here k is in the reciprocal axes of the conventional cell."]}, "run_times": {"this_calculation": ["r²SCAN single point, 3 runs (20 atoms): from 24 s (12 k-points) to 2.3 min (20 k-points, spin-polarised) on 4 vCPUs, summing to 3.9 min.", "r²SCAN single point (20 atoms, 84 k-points): 10 s on 16 vCPUs (AMD EPYC).", "r²SCAN relaxation, 3 runs (20 atoms): from 34 s (12 k-points, 7 steps) to 53 s (84 k-points, 2 steps) on 16 vCPUs (Intel Xeon), summing to 2.2 min.", "r²SCAN relaxation (20 atoms, 12 k-points, 6 steps): 2.8 min on 4 vCPUs (Intel Xeon).", "r²SCANh relaxation (20 atoms, 12 k-points, 7 steps): 15 min on 16 vCPUs (AMD EPYC).", "r²SCAN single point with band energies, 4 runs (20 atoms, 20 k-points): from 6 s (bands at 15 k-points) to 13 s (bands at 30 k-points) on 16 vCPUs, summing to 43 s.", "r²SCANh single point with band energies (20 atoms, 20 k-points, bands at 3 k-points): 2.3 min on 16 vCPUs (AMD EPYC).", "Together these used 5.9 vCPU-hours."]}}